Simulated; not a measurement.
{"formula": "Hf3Rh4", "space_group": "R-3", "property": "plasma frequency and Fermi velocity", "method": {"name": "r²SCAN", "program": "The DFT code and BoltzTraP2 26.3.1", "known_error": "In our tests on 28 metals, its plasma frequencies missed the measured ones by 13% in the median and were mostly too high, most of all in the magnets Fe and FeSn, at 1.7 and 2.6 times the measured."}, "notes": ["BoltzTraP2 interpolated the bands from 1483 irreducible k-points. The sums over the Fermi surface are at 300 K, without spin–orbit coupling. The plasma frequency is Drude's, unscreened. All electrons are taken to have one mean free path λ, which isn't calculated. Correlations that make electrons heavier are left out."], "values": {"plasma_frequency_eV": 2.63, "rms_fermi_velocity_1e5_m_per_s": 2.75, "resistivity_times_mean_free_path_1e-16_ohm_m2": 22.1, "lowest_plasma_frequency_eV": 2.57, "highest_plasma_frequency_eV": 2.73, "resistivity_times_mean_free_path_along_best_axis_1e-16_ohm_m2": 21.5, "resistivity_times_mean_free_path_along_worst_axis_1e-16_ohm_m2": 22.5}, "structure": {"cell": {"a": 12.065, "c": 5.54}, "sites": [["Hf", "18f", 0.0394, 0.2173, 0.2193], ["Rh", "3a", 0, 0, 0], ["Rh", "3b", 0, 0, 0.5], ["Rh", "18f", 0.0449, 0.252, 0.705]], "relaxed_in": "r²SCAN", "starting_structure": "a calculated one from the Alexandria database"}, "ground_state": {"method": "r²SCAN", "program": "dft", "energy_above_hull_meV_per_atom": 11, "magnetic_order": "none"}, "notes_on_the_results": {"notes": ["The plasma frequency is 2.57 eV in the ab plane and 2.73 along c, with a root mean square of 2.63. On their own k-mesh, these sums have 0.58 states per eV and atom at the Fermi level.", "The resistivity times λ is 22.5 × 10⁻¹⁶ Ω m² in the ab plane and 21.5 along c, with a harmonic mean of 22.1."]}, "run_times": {"this_property": ["r²SCAN single point with band energies, 8 runs (14 atoms, 224 k-points): from 15 s (bands at 192 k-points) to 81 s (bands at 320 k-points) on 16 vCPUs, summing to 5.7 min.", "BoltzTraP2, band interpolation and Boltzmann transport, 4 runs (14 atoms, 8 bands): from 3 s (62 irreducible k-points) to 10 s (1,483 irreducible k-points) on 4 vCPUs (Intel Xeon), summing to 20 s.", "Together these used 93 vCPU-minutes."]}}